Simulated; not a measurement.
{"formula": "VIr4Ga3", "space_group": "I4/mmm", "property": "magnetic ordering temperature, exchange couplings and magnons", "method": {"name": "r²SCAN linear response, with a classical Monte Carlo", "program": "The DFT code and UppASD 6.0.2"}, "notes": ["The spins are turned slightly, with all the electrons free to relax, and the energy is mapped on E = −Σ J e·e over pairs of unit vectors, so a positive J favours parallel spins.", "The model leaves out anisotropy, which can hold a collinear order against a small gain.", "The Curie–Weiss temperature is much rougher than an ordering temperature, and can have the wrong sign where couplings compete.", "A coupling's neighbours are the number of such pairs that an atom of its first site has, on average.", "The values leave out spin–orbit coupling."], "caution": "Some of these results are doubtful; see the notes after them.", "structure": {"cell": {"a": 4.024, "c": 13.728}, "sites": [["V", "2a", 0, 0, 0], ["Ir", "8g", 0, 0.5, 0.1228], ["Ga", "2b", 0, 0, 0.5], ["Ga", "4e", 0, 0, 0.2522]], "relaxed_in": "r²SCAN", "starting_structure": "a calculated one from the Alexandria database"}, "values": {"curie_temperature_K": null, "mean_field_temperature_K": null, "curie_weiss_temperature_K": 37, "model_keeps_the_order": false, "magnon_bandwidth_meV": null, "mean_spins_with_what_they_induce_μB": {"V": 0.19}, "chief_couplings": [{"pair": "V–V", "distance_Å": 4.02, "neighbours": 4, "J_meV": 1.68}, {"pair": "V–V", "distance_Å": 5.69, "neighbours": 4, "J_meV": 0.48}, {"pair": "V–V", "distance_Å": 7.43, "neighbours": 8, "J_meV": -0.08}, {"pair": "V–V", "distance_Å": 8.05, "neighbours": 4, "J_meV": 0.26}, {"pair": "V–V", "distance_Å": 9.0, "neighbours": 8, "J_meV": 0.1}]}, "ground_state": {"method": "r²SCAN", "program": "dft", "energy_above_hull_meV_per_atom": 52, "magnetic_order": "ferromagnetic", "kind_of_order_is_decided_in_this_method": false}, "notes_on_the_results": {"notes": ["No d or f shell in it has a moment of over 0.25 μB, so the model takes the atoms with the largest moments for its spins. Such moments needn't act as rigid spins, so its temperatures may be far off.", "In this calculation it is a metal.", "All of one atom's couplings add up to: V +9.69 meV. The model fades them out between 12 and 24 Å, and each sum is of the faded ones, though the chief couplings are given whole.", "Cooled in UppASD, the model ends in another collinear order, 0.51 meV per spin below this order. That gain is 9.6% of the cooled state's energy. In that state the V–V pairs at 7.43 Å that are parallel in this order have a mean cosine of −1.00, and the V–V pairs at 9.36 Å that are parallel in this order have a mean cosine of −1.00.", "In a classical Monte Carlo (UppASD) the cooled state orders at 29 K, against 41 K in mean field. Since that state isn't the collinear order that was calculated, neither of its temperatures is given as a value. Couplings from small turns may not hold so far from the calculated order, so they suggest only that turning some spins would lower it. Moments this small change their size as they turn, which the model leaves out, so the temperatures may be wrong by a factor of two or more.", "The response is on a k-mesh of 864 points, with a smearing of 0.1 eV.", "A metal's distant couplings converge slowly. In our test on 142 metals of up to 16 atoms, by the force theorem, a k-mesh 1.5 times as fine, with the couplings faded out by 36 Å, changed the mean-field temperature by a median 1%. It changed those stiffnesses and magnon speeds that we would give as values by a median 3%, and one in ten by over 14%, and it reversed the order's stability against small turns in 9 of the metals.", "The remaining notes are on the crystal's structure and ground state.", "The magnetic order is undecided, since the lowest states are too close to rank with confidence. DFT often gives a metal weak moments that the real one lacks, so this one's may not be real.", "Spin–orbit coupling takes the ground state's largest spin moment from 0.35 to 0.24 μB."]}, "run_times": {"this_property": ["r²SCAN single point (8 atoms, 147 k-points, spin-polarised, light settings): 7 s on 4 vCPUs (AMD EPYC).", "r²SCAN single point with exchange couplings (8 atoms, 864 k-points, spin-polarised): 7.3 min on 8 vCPUs (Intel Xeon).", "UppASD, classical Heisenberg Monte Carlo temperature scan with the model's ground state (1 spin and 267 couplings per cell, supercells of some thousands of spins): 6.8 min on 2 vCPUs (AMD EPYC).", "Together these used 72 vCPU-minutes."]}}